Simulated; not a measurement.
{"formula": "MgCd3Te4", "space_group": "P-43m", "property": "point defect", "of": {"defect": "In on Cd's site"}, "method": {"name": "DD-RSH-CAM supercell at one k-point, with the atoms held where r²SCAN+rVV10 left them after a search in PBEsol, and corrected for its size", "program": "VASP 6.6.1, with our DFT code for the band gap and the permittivities, and pydefect 0.10.1 for the correction", "known_error": "Seventeen donors' levels were 0.19 eV from measured ones on average, but the six deeper than 0.1 eV were 0.4 off and the worst 1.7."}, "notes": ["Charges from +1 to −1 were calculated, in a supercell of 48 atoms whose images lie 11.3 Å apart. There, at one mean-value k-point, away from Γ, VASP relaxed nine defect structures with PBEsol, and then, with r²SCAN+rVV10, the best at each charge that the defect held. A relaxation stops, often at its first step in the second functional, once it is predicted to gain under 4 meV more in the first or 8 meV in the second, and that gain is counted. One that runs out of steps may have up to 50 meV left. The size correction (after Kumagai and Oba) uses a static permittivity of 9.5.", "VASP then ran DD-RSH-CAM on four of the defect's structures and on the perfect cell, with the atoms held. Those are the states that were stable in r²SCAN or might become so, and the hybrid hasn't tested any other charge. The valence-band top is the perfect cell's highest level, moved by r²SCAN's step from its k-point to the true top, and the gap of 2.5 eV is DD-RSH-CAM's by our DFT code. These values leave out spin–orbit coupling, which narrows the ground state's gap by 0.26 eV. DD-RSH-CAM's share of exact exchange falls from 100% at short range to 15% at long range, which is the inverse of the crystal's electronic permittivity, and is half way between at 0.4 Å.", "The remaining notes are on the crystal's structure and ground state.", "The gap in r²SCAN+rVV10 is typically 20 to 30% too narrow, by our tests.", "With spin–orbit coupling a gap in r²SCAN+rVV10 is usually too narrow, so it needn't be nearer the real one than the gap without."], "caution": "Some of these results are doubtful; see the notes after them.", "structure": {"cell": {"a": 6.496}, "sites": [["Mg", "1a", 0, 0, 0], ["Cd", "3c", 0, 0.5, 0.5], ["Te", "4e", 0.2472, 0.2472, 0.2472]], "relaxed_in": "r²SCAN+rVV10", "starting_structure": "an ordered model of a disordered alloy, made by putting other elements into a structure from the Materials Project or the Crystallography Open Database and relaxing it with the learned potential PET-OMat"}, "values": {"host_band_gap_eV": 2.46, "stable_charges": [1, 0, -1], "further_charges_may_be_stable": true, "transition_levels": [{"charges": "+1/0", "above_valence_band_eV": 2.3, "below_conduction_band_eV": 0.16}, {"charges": "0/-1", "above_valence_band_eV": 2.33, "below_conduction_band_eV": 0.13}]}, "ground_state": {"method": "r²SCAN+rVV10", "program": "our DFT code", "energy_above_hull_meV_per_atom": 2, "magnetic_order": "none"}, "repeats": [{"of": "the study of a defect in DD-RSH-CAM", "report": ["Our DFT code repeated one DD-RSH-CAM run for each charge that counts, on the structure that was picked from VASP's runs, with its own PAW files. Counting from the valence-band top, it has (+1/−1) at 2.31 eV, where VASP has (+1/0) at 2.30 eV; (0/−1) at 2.33 eV. VASP's values are in brackets. The gap, the step from the supercell's k-point to the true valence-band top and the permittivity weren't repeated. Our DFT code's orbitals weren't examined, so VASP's runs decide which states count."], "run_times": {"this_calculation": ["Our DFT code, DD-RSH-CAM single point, 4 runs (48 atoms, 1 k-point): from 6.8 min to 17 min (spin-polarised) on 16 vCPUs, summing to 42 min.", "pydefect, finite-size charge corrections, 2 runs: 2 to 3 s each on 4 vCPUs (AMD EPYC).", "Our DFT code, r²SCAN+rVV10 single point with band energies (8 atoms, 5×5×5 k-mesh, bands at 26 k-points): 10 s on 4 vCPUs (AMD EPYC).", "Together these used 11 vCPU-hours."]}}], "notes_on_the_results": {"notes": ["As the Fermi level rises through the gap, the defect's charge goes from +1 to 0, then −1. (+1/0) lies 2.30 eV above the valence-band top and 0.16 eV below the conduction-band bottom. (0/−1) lies 2.33 eV above the valence-band top and 0.13 eV below the conduction-band bottom.", "Counting from the valence-band top, the study from r²SCAN+rVV10's energies, in HSE06's gap of 2.0 eV, has (+1/0) at 1.77 eV. That puts (+1/0) 0.23 eV below HSE06's conduction-band bottom. That study's energy at a charge of 0 isn't plain r²SCAN's, whose self-interaction tends to spread a carrier. The trapped electron's energy is taken from its orbital, as calculated in the same structure without that carrier. Not all of that study's levels are settled.", "At a charge of +1, it has 4 Te at 2.80 Å, where Cd had 4 Te at 2.82 Å. At a charge of 0, with one unpaired electron and 77% of the atoms' spin on one In and three Te, it has 4 Te at 2.97 Å, where Cd had 4 Te at 2.82 Å. At a charge of −1, it has 3 Te at 3.04 Å, 1 Mg at 3.19 Å and 2 Cd at 3.24 to 3.31 Å, where Cd had 4 Te at 2.82 Å, and lies 2.0 Å off the site.", "At a charge of −1 it has moved so far that it is really an interstitial beside a vacancy. Only the nearest neighbours are listed, so longer bonds may be left out.", "No starting structure put a second electron into the first one's distortion, so a state with two may lie lower than any here, which would deepen its level or add one.", "The charge 0 is stable by only 0.02 eV, which is within this method's error, so it may not be stable at all."]}, "run_times": {"this_property": ["Our DFT code, r²SCAN DFPT permittivity and Born charges with their ground state (8 atoms, 54 k-points, 54-point k-mesh for the density and further k-points of its own for the field's response): 72 s on 4 vCPUs (AMD EPYC).", "Our DFT code, RPA@r²SCAN dielectric matrix at one q-point with its ground state (8 atoms, 4 k-points, 1,144 empty bands, 150 eV screening cutoff): 18 s on 16 vCPUs (AMD EPYC).", "Our DFT code, DD-RSH-CAM single point (8 atoms, 32 k-points): 18 s on 16 vCPUs (AMD EPYC).", "Our DFT code, DD-RSH-CAM's screened stand-in single point with band energies (8 atoms, 32 k-points, bands at 1 k-point): 26 s on 16 vCPUs (AMD EPYC).", "Our DFT code, r²SCAN single point, 2 runs (8 atoms): 6 s (32 k-points) and 10 s (128 k-points) on 4 vCPUs (AMD EPYC).", "Our DFT code, r²SCAN single point with band energies, 3 runs (8 atoms): from 8 s (32 k-points, bands at 8 k-points) to 9 s (32 k-points, bands at 19 k-points) on 4 vCPUs (AMD EPYC), summing to 25 s.", "Our DFT code, HSE06 single point with band energies (8 atoms, 32 k-points, bands at 1 k-point): 18 s on 16 vCPUs (AMD EPYC).", "Our DFT code, r²SCAN DFPT Γ-point phonons, permittivity and Born charges with their ground state (8 atoms, 54 k-points, 54-point k-mesh for the density and further k-points of its own for the field's response): 40 s on 16 vCPUs (AMD EPYC).", "pydefect, finite-size charge corrections, 15 runs: 2 to 3 s each on 4 vCPUs, summing to 31 s.", "Its runs, timed or not, include those on the perfect crystal, and the semilocal search for the defect's structures."]}}